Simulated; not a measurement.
{"formula": "Ag5Br2F3", "space_group": "C2/m", "property": "refractive index and optical absorption", "method": {"name": "r²SCAN by independent particles, moved to HSE06's gap, without excitons, local fields, phonons or spin–orbit coupling", "program": "dft", "known_error": "In our tests on 54 crystals with direct gaps over 1.2 eV, it missed the refractive index measured below the gap by 3% on average, while Abbe numbers were about a quarter too high, and absorption near the edge was often only half the measured."}, "notes": ["The onsets share the error of HSE06's gap. In our tests on 80 compounds of Cu or Ag, HSE06 missed the measured gap by 0.35 eV on average, and was usually too narrow.", "The remaining notes are on the crystal's structure and ground state.", "r²SCAN puts Cu's and Ag's filled d levels too high, so such a compound's gap is typically 1 to 2 eV too narrow, and can close."], "caution": "Some of these results are doubtful; see the notes after them.", "structure": {"cell": {"a": 12.616, "b": 4, "c": 8.755, "beta": 124.06}, "sites": [["Ag", "2a", 0, 0, 0], ["Ag", "4i", 0.0877, 0, 0.4364], ["Ag", "4i", 0.2976, 0, 0.1873], ["Br", "4i", 0.3356, 0, 0.7389], ["F", "2d", 0, 0.5, 0.5], ["F", "4i", 0.1149, 0, 0.8501]], "relaxed_in": "r²SCAN", "starting_structure": "a calculated one from the Alexandria database"}, "values": {"refractive_index_at_long_wavelengths": 2.12, "electronic_permittivity": 4.47, "refractive_index_at_589_nm": 2.23, "refractive_index_at_589_nm_by_polarisation": {"at 20° from c": 2.17, "at 54° from a": 2.24, "along b": 2.29}, "birefringence_at_long_wavelengths": 0.084, "birefringence_at_589_nm": 0.123, "abbe_number": null, "onset_of_direct_absorption_at_1_per_μm_eV": 2.08, "onset_above_band_gap_eV": 0.62, "onset_of_direct_absorption_at_10_per_μm_eV": 3.76, "direct_absorption_at_589_nm_per_μm": 1.0, "efficiency_of_an_ideal_solar_cell_0.5_μm_thick_by_direct_absorption_percent": 14.1}, "ground_state": {"method": "r²SCAN", "program": "dft", "energy_above_hull_meV_per_atom": 0, "magnetic_order": "none"}, "notes_on_the_results": {"notes": ["Every transition is moved up by 0.93 eV, which makes the least direct gap 1.64 eV, as in HSE06. The band gap in HSE06 is 1.46 eV, and without phonons nothing is absorbed between the two.", "The transition across r²SCAN's least direct gap, at Γ, is forbidden or nearly so: its Kane energy 2|p|²/m is under 0.01 eV. The first transition at that point whose mean Kane energy is 1 eV or more lies 2.61 eV higher.", "Direct absorption that is under 1 per μm, but can still matter in a thick piece, begins at the least direct gap of 1.64 eV.", "Some polarisation reaches 1 per μm at 1.98 eV, and at 2.62 eV all of them do, a spread of 0.64 eV. The first polarisation lies along b and the last at 17° from a, 90° apart.", "Up to 9 eV, the mean ε₂, smoothed by 0.1 eV, has a peak of 4.5 at 5.6 eV.", "Light of 589 nm lies above the direct gap, so the index there is the real part of a complex one, which we haven't tested and which can change fast with the wavelength. The mean index rises by 0.0554 from 656 to 486 nm, for an Abbe number of 22.2, which doesn't count, since the crystal absorbs at or near those wavelengths.", "Sunlight (AM1.5G) offers 30.5 mA/cm² above the band gap of 1.46 eV, of which a film 500 nm thick on a mirror, with no reflection at its front, absorbs 13.5 by direct transitions. With only the radiative loss of a perfect absorber with that gap, a film's efficiency would be 14.1%. That is as uncertain as the absorption near the edge.", "The shift exceeds the gap that it corrects, so the strength of the absorption near the edge is uncertain."]}, "run_times": {"this_property": ["HSE06 single point with band energies (10 atoms, 81 k-points, bands at 6 k-points): 34 s on 16 vCPUs (Intel Xeon).", "r²SCAN single point with independent-particle optics (10 atoms, 200 k-points, 100-point k-mesh for the optics, 102 bands, k·p interpolation between the k-points): 1.7 min on 4 vCPUs (Intel Xeon).", "r²SCAN single point with independent-particle optics (10 atoms, 200 k-points, 1 k-point for the optics, 15 empty bands): 43 s on 4 vCPUs (Intel Xeon).", "Together these used 19 vCPU-minutes."]}}